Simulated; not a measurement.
{"formula": "Ag9ZnAl2", "space_group": "P4/mmm", "property": "plasma frequency and Fermi velocity", "method": {"name": "r²SCAN", "program": "The DFT code and BoltzTraP2 26.3.1", "known_error": "In our tests on 28 metals, its plasma frequencies missed the measured ones by 13% in the median and were mostly too high, most of all in the magnets Fe and FeSn, at 1.7 and 2.6 times the measured."}, "notes": ["BoltzTraP2 interpolated the bands from 4416 irreducible k-points. The sums over the Fermi surface are at 300 K, without spin–orbit coupling. The plasma frequency is Drude's, unscreened. All electrons are taken to have one mean free path λ, which isn't calculated. Correlations that make electrons heavier are left out."], "values": {"plasma_frequency_eV": 7.53, "rms_fermi_velocity_1e5_m_per_s": 11.2, "resistivity_times_mean_free_path_1e-16_ohm_m2": 10.2, "lowest_plasma_frequency_eV": 7.1, "highest_plasma_frequency_eV": 7.74, "resistivity_times_mean_free_path_along_best_axis_1e-16_ohm_m2": 9.62, "resistivity_times_mean_free_path_along_worst_axis_1e-16_ohm_m2": 11.7}, "structure": {"cell": {"a": 4.049, "c": 12.152}, "sites": [["Ag", "1a", 0, 0, 0], ["Ag", "2e", 0, 0.5, 0.5], ["Ag", "2g", 0, 0, 0.3327], ["Ag", "4i", 0, 0.5, 0.1663], ["Zn", "1c", 0.5, 0.5, 0], ["Al", "2h", 0.5, 0.5, 0.333]], "relaxed_in": "r²SCAN", "starting_structure": "a calculated one from the Alexandria database"}, "ground_state": {"method": "r²SCAN", "program": "dft", "energy_above_hull_meV_per_atom": 44, "magnetic_order": "none"}, "notes_on_the_results": {"notes": ["The plasma frequency is 7.74 eV in the ab plane and 7.10 along c, with a root mean square of 7.53. On their own k-mesh, these sums have 0.29 states per eV and atom at the Fermi level.", "The resistivity times λ is 9.62 × 10⁻¹⁶ Ω m² in the ab plane and 11.7 along c, with a harmonic mean of 10.2."]}, "run_times": {"this_property": ["r²SCAN single point with band energies (12 atoms, 256 k-points, bands at 50 k-points): 21 s on 4 vCPUs (Intel Xeon).", "r²SCAN single point with band energies, 17 runs (12 atoms, 256 k-points): from 11 s (bands at 112 k-points) to 49 s (bands at 736 k-points) on 16 vCPUs, summing to 7.0 min.", "BoltzTraP2, band interpolation and Boltzmann transport, 5 runs (12 atoms, 7 bands): from 13 s (50 irreducible k-points) to 30 s (1,683 irreducible k-points) on 4 vCPUs (AMD EPYC), summing to 86 s.", "BoltzTraP2, band interpolation and Boltzmann transport (12 atoms, 7 bands, 4,416 irreducible k-points): 2.1 min on 32 vCPUs (AMD EPYC).", "Together these used 3.1 vCPU-hours."]}}